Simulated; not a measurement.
{"formula": "C21H19N3O4", "space_group": "P1", "property": "relaxed structure and formation energy", "method": {"name": "r²SCAN+rVV10", "program": "dft", "known_error": "On molecular and organic crystals with hydrogen in our tests, none with a Hubbard U, it put 14 formation energies 0.1 eV per atom below their measured enthalpies, and made volumes 5% too small, on average. Its competing phases and elements may have used any of our builds. Put on one zero, their energies agreed within 0.13 meV per atom in nine of ten, but about one magnetic run in fifty ended in another state."}, "notes": ["The hull is built from a list of measured and predicted phases of these elements, in the same method. Most of those were relaxed by a learned potential and then loosely by DFT, which in a few left the potential's cell as it was.", "The formation energy leaves out zero-point energy, which matters with so much hydrogen, and in our tests those of compounds rich in N–H bonds lay 0.06 to 0.19 eV per atom below their measured enthalpies.", "The cohesive energy is relative to free atoms, and not to free molecules.", "An organic compound can lie far above the hull and still keep, since its bonds change only over high barriers.", "The groups are judged by their atoms' distances, and leave out bonds to metals.", "A label such as C1 counts that element's sites, in the structure's order.", "The formation energy is relative to graphite, H₂ molecules, O₂ molecules and N₂ molecules.", "Our list of phases has no other structure of this formula, so none was compared.", "In a crystal of molecules, the gap in r²SCAN+rVV10 was typically 35 to 45% narrower than by G₀W₀ in our tests."], "structure": {"cell": {"a": 5.069, "b": 8.115, "c": 11.326, "alpha": 71.83, "beta": 87.27, "gamma": 76.86}, "sites": [["C", "1a", 0, 0, 0], ["C", "1a", -0.0132, 0.1795, 0.2951], ["C", "1a", 0.0387, 0.8182, 0.0614], ["C", "1a", 0.0246, -0.0023, 0.3522], ["C", "1a", 0.1749, 0.2475, 0.2112], ["C", "1a", 0.2486, 0.8843, 0.3237], ["C", "1a", 0.3257, 0.5003, 0.8358], ["C", "1a", 0.3404, 0.975, 0.7223], ["C", "1a", 0.4087, 0.1324, 0.1894], ["C", "1a", 0.4449, 0.9499, 0.2452], ["C", "1a", 0.4616, 0.5937, 0.4471], ["C", "1a", 0.5028, 0.4115, 0.4662], ["C", "1a", 0.6217, 0.6549, 0.5128], ["C", "1a", 0.6423, 0.9876, 0.8723], ["C", "1a", 0.6735, 0.8072, 0.9355], ["C", "1a", 0.7098, 0.2989, 0.5481], ["C", "1a", 0.8047, 0.0846, 0.9061], ["C", "1a", 0.8222, 0.5301, 0.5924], ["C", "1a", 0.8719, 0.7229, 0.0296], ["C", "1a", 0.885, 0.5317, 0.0962], ["C", "1a", 0.99, 0.5939, 0.6676], ["H", "1a", 0.1261, 0.0759, 0.0251], ["H", "1a", 0.1916, 0.7534, 0.1348], ["H", "1a", 0.1877, 0.3377, 0.7467], ["H", "1a", 0.2108, 0.613, 0.863], ["H", "1a", 0.1967, 0.9109, 0.784], ["H", "1a", 0.2314, 0.0698, 0.6396], ["H", "1a", 0.2986, 0.4814, 0.1218], ["H", "1a", 0.3766, 0.3841, 0.9179], ["H", "1a", 0.3755, 0.3609, 0.4181], ["H", "1a", 0.5138, 0.5335, 0.7943], ["H", "1a", 0.4997, 0.8763, 0.698], ["H", "1a", 0.5599, 0.1854, 0.1277], ["H", "1a", 0.5474, 0.7294, 0.9135], ["H", "1a", 0.6221, 0.8599, 0.2251], ["H", "1a", 0.5902, 0.794, 0.5052], ["H", "1a", 0.7498, 0.156, 0.5649], ["H", "1a", 0.7813, 0.2243, 0.855], ["H", "1a", 0.8098, 0.2692, 0.3141], ["H", "1a", 0.8822, 0.9424, 0.4183], ["O", "1a", 0.2588, 0.7024, 0.3671], ["O", "1a", 0.4596, 0.0785, 0.7779], ["O", "1a", 0.6823, 0.469, 0.1027], ["O", "1a", 0.9604, 0.7537, 0.6551], ["N", "1a", 0.13, 0.4316, 0.1477], ["N", "1a", 0.1617, 0.4635, 0.7506], ["N", "1a", 0.87, 0.3551, 0.61]], "relaxed_in": "r²SCAN+rVV10", "before_relaxation": {"source": "a measured one from the Crystallography Open Database", "space_group": "P1", "cell": {"a": 5.091, "b": 8.325, "c": 11.611, "alpha": 71.29, "beta": 87.74, "gamma": 76.1}, "sites": [["C", "1a", 0, 0, 0], ["C", "1a", 0.0035, 0.1916, 0.2953], ["C", "1a", 0.0361, 0.8221, 0.0631], ["C", "1a", 0.043, 0.0125, 0.3496], ["C", "1a", 0.1811, 0.2589, 0.2103], ["C", "1a", 0.2596, 0.902, 0.3181], ["C", "1a", 0.3285, 0.508, 0.8319], ["C", "1a", 0.347, 0.9846, 0.721], ["C", "1a", 0.4086, 0.1461, 0.1847], ["C", "1a", 0.4477, 0.9666, 0.2383], ["C", "1a", 0.4728, 0.6122, 0.4419], ["C", "1a", 0.5085, 0.4353, 0.4623], ["C", "1a", 0.6325, 0.6699, 0.5066], ["C", "1a", 0.6476, 0.9899, 0.8723], ["C", "1a", 0.677, 0.8141, 0.9361], ["C", "1a", 0.7088, 0.3204, 0.5465], ["C", "1a", 0.8095, 0.0833, 0.9051], ["C", "1a", 0.8261, 0.5437, 0.5891], ["C", "1a", 0.8729, 0.7299, 0.0309], ["C", "1a", 0.8878, 0.5421, 0.0974], ["C", "1a", 0.9948, 0.6022, 0.6647], ["H", "1a", 0.1079, 0.0646, 0.0225], ["H", "1a", 0.1702, 0.7648, 0.1271], ["H", "1a", 0.1855, 0.367, 0.7521], ["H", "1a", 0.2241, 0.6063, 0.8563], ["H", "1a", 0.229, 0.9232, 0.7781], ["H", "1a", 0.2406, 0.064, 0.6475], ["H", "1a", 0.2755, 0.487, 0.1231], ["H", "1a", 0.3795, 0.4042, 0.904], ["H", "1a", 0.3986, 0.3936, 0.4198], ["H", "1a", 0.4923, 0.5373, 0.7925], ["H", "1a", 0.4915, 0.8993, 0.699], ["H", "1a", 0.5371, 0.1919, 0.1306], ["H", "1a", 0.5642, 0.7509, 0.9154], ["H", "1a", 0.6014, 0.889, 0.2204], ["H", "1a", 0.6102, 0.7908, 0.495], ["H", "1a", 0.7337, 0.1989, 0.5602], ["H", "1a", 0.7884, 0.2041, 0.8622], ["H", "1a", 0.854, 0.2686, 0.3164], ["H", "1a", 0.9217, 0.9666, 0.4081], ["O", "1a", 0.2719, 0.7225, 0.3593], ["O", "1a", 0.4646, 0.0834, 0.7773], ["O", "1a", 0.6856, 0.4821, 0.1046], ["O", "1a", 0.967, 0.7593, 0.6509], ["N", "1a", 0.1332, 0.4419, 0.1487], ["N", "1a", 0.1651, 0.4729, 0.7475], ["N", "1a", 0.8702, 0.3713, 0.61]]}}, "values": {"formation_energy_eV_per_atom": -0.175, "energy_above_hull_meV_per_atom": 208, "cohesive_energy_eV_per_atom": 5.11, "band_gap_eV": 3.21, "gap_is_direct": false, "least_direct_gap_eV": 3.22, "density_g_per_cm3": 1.45, "volume_Å3_per_atom": 9.17, "magnetic_order": "none", "covalent_groups_of_non_metals_per_formula_unit": {"C21H19N3O4": 1}, "dimensions_of_bonding": 0, "is_polar": true, "nearest_neighbours_Å": {"H–N": 1.01, "C–H": 1.08, "C–O": 1.23, "C–N": 1.33, "C–C": 1.38}, "neighbours": {"C1, C2, C3, C4, C9, C10, C12, C13, C15 and C17": "1 H at 1.08 Å and 2 C at 1.38 to 1.40 Å (C–C–C 118 to 121°)", "C5 and C18": "2 C at 1.39 to 1.50 Å and 1 N at 1.34 to 1.41 Å", "C6, C11 and C14": "2 C at 1.38 to 1.40 Å and 1 O at 1.35 to 1.39 Å", "C7": "3 H (2 at 1.09 and 1 at 1.10 Å) and 1 N at 1.44 Å", "C8": "3 H at 1.09 Å and 1 O at 1.44 Å", "C16": "1 H at 1.09 Å, 1 N at 1.33 Å and 1 C at 1.39 Å (N–C–C 124°)", "C19": "3 C (1 at 1.39, 1 at 1.40 and 1 at 1.49 Å)", "C20 and C21": "1 O at 1.23 to 1.24 Å, 1 N at 1.34 to 1.36 Å and 1 C at 1.49 to 1.50 Å", "H1, H2, H4, H5, H6, H8, H9, H10, H11, H12, H13, H14, H15, H16, H17, H18 and H19": "1 C at 1.08 to 1.10 Å", "H3": "1 N at 1.01 Å, facing 1 O at 2.17 Å (N–H···O 147°)", "H7": "1 N at 1.02 Å, facing 1 O at 1.93 Å (N–H···O 156°)", "O1 and O2": "2 C at 1.35 to 1.44 Å (117 to 119° apart)", "O3 and O4": "1 C at 1.23 to 1.24 Å", "N1 and N2": "1 H at 1.01 to 1.02 Å and 2 C at 1.34 to 1.44 Å (C–N–C 122 to 123°)", "N3": "2 C at 1.33 and 1.34 Å (117° apart)"}, "lowest_mixture_of_other_formulas": [{"formula": "NH3·H2O", "space_group": "Pbca", "share_of_atoms": 0.447, "formation_energy_eV_per_atom": -0.675}, {"formula": "C", "share_of_atoms": 0.436}, {"formula": "H2O", "space_group": "R-3", "share_of_atoms": 0.064, "formation_energy_eV_per_atom": -1.067, "structure_is_from": "the Materials Project"}, {"formula": "CH4", "space_group": "I-43m", "share_of_atoms": 0.053, "formation_energy_eV_per_atom": -0.258, "structure_is_from": "the Materials Project"}], "energy_above_that_mixture_meV_per_atom": 208}, "measured": ["Measured at 113 K: a = 5.091 Å, b = 8.325 Å, c = 11.611 Å, α = 71.29°, β = 87.74° and γ = 76.10° (Meng et al., Acta Crystallographica E, 2010; COD 2225076). The relaxed volume is 4.7% smaller. In the measured cell, the relaxed fractional coordinates put every atom but H within 0.11 Å of its measured place, and every H within 0.26 Å. A measured place of H is often rough, above all where it was found with X-rays, which hardly see H and put it too near the atom that it is bonded to.", "Measured: volume 9.62 Å³/atom (113 K, diffraction)."], "notes_on_the_results": {"notes": ["DFT reaches this structure both by itself and after a learned potential has taken the relaxation's first steps. No distortion of lower symmetry was looked for, except any that an order of spins or orbitals brings, so the crystal may be unstable against one.", "The strongest bonds, judged by their lengths, form separate C₂₁H₁₉O₄N₃ groups, and the shortest contact between those is H–O at 1.93 Å. Between atoms other than H it is O–N at 2.89 Å.", "No moments survive from a start with parallel spins.", "The band gap is indirect, from the zone-boundary point k = (0.5, 0.5, 0.5) to a point near k = (−0.43, 0.27, 0.5). At their nearest, the two edges' k-points lie 0.23 Å⁻¹ apart. The least direct gap lies at a point near k = (0.45, 0.63, 0.46). Here k is in the reciprocal axes of the conventional cell."]}, "run_times": {"relaxation_and_ground_state": ["The learned potential PET-MAD, first guess at the structure, which DFT may not use (47 atoms): 76 s on 4 vCPUs (AMD EPYC).", "r²SCAN+rVV10 single point, 2 runs (47 atoms, 24 k-points, spin-polarised): 17 to 26 s each on 16 vCPUs.", "r²SCAN+rVV10 relaxation, 4 runs (47 atoms): from 17 s (24 k-points, 2 steps) to 50 s (24 k-points, 13 steps) on 16 vCPUs (Intel Xeon), summing to 2.5 min.", "r²SCAN+rVV10 single point with band energies, 2 runs (47 atoms, 24 k-points): 24 s (bands at 68 k-points) and 49 s (bands at 115 k-points) on 16 vCPUs (Intel Xeon).", "Together these used 77 vCPU-minutes."]}}